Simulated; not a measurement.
{"formula": "Ta5NbIr2", "space_group": "P-4m2", "property": "relaxed structure and formation energy", "method": {"name": "r²SCAN", "program": "our DFT code", "known_error": "On alloys and other crystals with few anions or none in our tests, it missed measured formation enthalpies by 0.05 eV per atom and volumes by 1.5% on average. Its competing phases and elements may have used any of our builds. Put on one zero, their energies agreed within 0.13 meV per atom in nine of ten, but about one magnetic run in fifty ended in another state."}, "notes": ["A learned potential took the relaxation's first steps, and DFT finished it. No distortion of lower symmetry was looked for, except any that an order of spins or orbitals brings, so the crystal may be unstable against one.", "The values with spin–orbit coupling rest on a further run, with no atom moved. All the others leave it out. In our tests on six compounds, our DFT code and VASP differed by 0.01 eV per atom on average in the coupling's effect on the formation energy.", "The hull is built from a list of measured and predicted phases of these elements, in the same method. Most of those were relaxed by a learned potential and then loosely by DFT, which in a few left the potential's cell as it was.", "In our tests the cohesive energies of 22 transition metals missed by 0.4 eV per atom on average, and a compound carries its elements' errors in proportion.", "The states at the Fermi level are averaged over about 0.1 eV.", "A label such as Ta1 counts that element's sites, in the structure's order.", "The formation energy is relative to bcc Ta, bcc Nb and fcc Ir.", "Our list of phases has no other structure of this formula, so none was compared."], "values": {"formation_energy_eV_per_atom": -0.534, "energy_above_hull_meV_per_atom": 0, "cohesive_energy_eV_per_atom": 8.09, "band_gap_eV": 0.0, "states_at_fermi_level_per_eV_per_atom": 0.34, "unenhanced_sommerfeld_coefficient_mJ_per_K2_per_mol_of_atoms": 0.79, "density_g_per_cm3": 16.89, "volume_Å3_per_atom": 16.99, "magnetic_order": "none", "formation_energy_with_spin_orbit_eV_per_atom": -0.557, "band_gap_with_spin_orbit_eV": 0.0, "states_at_fermi_level_with_spin_orbit_per_eV_per_atom": 0.33, "dimensions_of_bonding": 3, "is_polar": false, "nearest_neighbours_Å": {"Ta–Nb": 2.56, "Ta–Ta": 2.57, "Ta–Ir": 2.86}, "neighbours": {"Ta1": "2 Nb at 2.56 Å (180° apart), 4 Ir at 2.87 Å and 8 Ta at 3.15 Å", "Ta2": "8 Ta (2 at 2.57 to 2.58 and 6 at 3.14 to 3.15 Å), 4 Ir (1 at 2.86 and 3 at 2.88 Å) and 2 Nb at 3.15 Å", "Nb": "10 Ta (2 at 2.56 and 8 at 3.15 Å, the nearest two 180° apart) and 4 Ir at 2.88 Å", "Ir": "10 Ta (2 at 2.86, 2 at 2.87 and 6 at 2.88 Å) and 2 Nb at 2.88 Å [icosahedron]"}, "lowest_mixture_of_other_formulas": [{"formula": "Ta3Ir", "space_group": "Pm-3n", "share_of_atoms": 0.5, "formation_energy_eV_per_atom": -0.542, "structure_is_by_analogy": true}, {"formula": "Ta2NbIr", "space_group": "Ama2", "share_of_atoms": 0.5, "formation_energy_eV_per_atom": -0.525, "structure_is_from": "OQMD"}], "energy_above_that_mixture_meV_per_atom": 0}, "structure": {"cell": {"a": 5.149, "c": 5.126}, "sites": [["Ta", "1a", 0, 0, 0], ["Ta", "4k", 0.2503, 0.5, 0.2497], ["Nb", "1d", 0, 0, 0.5], ["Ir", "2g", 0, 0.5, 0.7516]], "relaxed_in": "r²SCAN", "before_relaxation": {"source": "a calculated one from the Open Quantum Materials Database", "space_group": "P-4m2", "cell": {"a": 5.175, "c": 5.152}, "sites": [["Ta", "1a", 0, 0, 0], ["Ta", "4k", 0.2504, 0.5, 0.2497], ["Nb", "1d", 0, 0, 0.5], ["Ir", "2g", 0, 0.5, 0.751]]}}, "notes_on_the_results": {"notes": ["The relaxed crystal is itself among the listed phases, one from OQMD.", "No lower state came from starting with parallel spins."]}, "run_times": {"relaxation_and_ground_state": ["The learned potential PET-MAD, first guess at the structure, which DFT may not use (8 atoms): 10 s on 4 vCPUs (AMD EPYC).", "Our DFT code, r²SCAN single point, 5 runs (8 atoms): from 10 s (250 k-points, light settings) to 19 s (640 k-points) on 4 vCPUs (AMD EPYC), summing to 74 s.", "Our DFT code, r²SCAN relaxation (8 atoms, 250 k-points, 5 steps): 19 s on 4 vCPUs (AMD EPYC).", "Our DFT code, r²SCAN single point with band energies (8 atoms, 320 k-points, bands at 168 k-points): 25 s on 4 vCPUs (AMD EPYC).", "Our DFT code, r²SCAN single point with density of states (8 atoms, 128 k-points, 1,024-point k-mesh for the density of states): 17 s on 4 vCPUs (AMD EPYC).", "Our DFT code, r²SCAN+SOC single point with density of states (8 atoms, 128 k-points, 1,024-point k-mesh for the density of states): 20 s on 16 vCPUs (AMD EPYC).", "Together these used 15 vCPU-minutes."]}}